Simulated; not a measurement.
{"formula": "La4AgAu", "space_group": "P4/mcc", "property": "electric field gradients and quadrupole couplings", "method": {"name": "r²SCAN", "program": "dft", "known_error": "These runs use the DFT code's usual PAW data, as the ground state did."}, "notes": ["The gradients are for atoms at rest. Vzz is the tensor's principal value of largest size. A coupling is the size of eQVzz/h, for the isotope's tabulated quadrupole moment Q (Stone, IAEA, INDC(NDS)-0833, 2021).", "Spin–orbit coupling is left out, which can move the gradients at and beside Au. In our tests it moved some heavy elements' by next to nothing, and Bi's in Bi₂Se₃ by over half.", "The remaining notes are on the crystal's structure and ground state.", "r²SCAN can give a metal moments that are too large, or that the real one lacks, and can choose the wrong order."], "caution": "Some of these results are doubtful; see the notes after them.", "structure": {"cell": {"a": 7.506, "c": 6.757}, "sites": [["La", "8m", 0.1767, 0.3311, 0], ["Ag", "2a", 0, 0, 0.25], ["Au", "2c", 0.5, 0.5, 0.25]], "relaxed_in": "r²SCAN", "starting_structure": "a calculated one from the Alexandria database"}, "values": {"sites": {"La": {"Vzz_1e21_V_per_m2": 11.1, "asymmetry": 0.5, "isotope": "139La", "quadrupole_coupling_size_MHz": 55.1, "highest_NQR_line_MHz": 11.5}, "Ag": {"Vzz_1e21_V_per_m2": -1.05, "asymmetry": 0.0}, "Au": {"Vzz_1e21_V_per_m2": 6.77, "asymmetry": 0.0, "Vzz_axis": "along c (towards a neighbouring Au)", "isotope": "197Au", "quadrupole_coupling_size_MHz": 89.5, "highest_NQR_line_MHz": 44.8}}}, "ground_state": {"method": "r²SCAN", "program": "dft", "energy_above_hull_meV_per_atom": null, "magnetic_order": "antiferromagnetic"}, "notes_on_the_results": {"notes": ["The gradient at Au is less sure than the known error says. Those of linear gold(I) were 11 to 38% too small, and those of square-planar gold(III) up to 1.9 mm/s off, most of all where the measured one is near zero.", "At La and Ag, a coarser mesh of k-points may change the gradient by up to a quarter, or by 0.04 × 10²¹ V/m² where it is small.", "The gradients are those of the magnetic state, whose order, uneven filling of the orbitals or slight distortion can give a site a gradient or an asymmetry that the structure's symmetry forbids. Where it makes a site's atoms differ, the largest is given. Vzz runs from +5.68 to +6.77 at Au and from −1.05 to −0.46 at Ag. An NQR line leaves out the hyperfine field of that order, which would split it.", "The remaining notes are on the crystal's structure and ground state.", "We don't give the energy above the hull, which is in doubt."]}, "run_times": {"this_property": ["r²SCAN single point with electric field gradients (24 atoms, 294 k-points, spin-polarised): 8.1 min on 16 vCPUs (Intel Xeon).", "r²SCAN single point with electric field gradients on a coarser k-mesh as a check (24 atoms, 128 k-points, spin-polarised): 7.5 min on 16 vCPUs (Intel Xeon).", "Together these used 4.2 vCPU-hours."]}}